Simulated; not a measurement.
{"formula": "Re2N", "space_group": "P6_3/mmc", "property": "plasma frequency and Fermi velocity", "method": {"name": "r²SCAN", "program": "The DFT code and BoltzTraP2 26.3.1", "known_error": "In our tests on 28 metals, its plasma frequencies missed the measured ones by 13% in the median and were mostly too high, most of all in the magnets Fe and FeSn, at 1.7 and 2.6 times the measured."}, "notes": ["BoltzTraP2 interpolated the bands from 1600 irreducible k-points. The sums over the Fermi surface are at 300 K, without spin–orbit coupling. The plasma frequency is Drude's, unscreened. All electrons are taken to have one mean free path λ, which isn't calculated. Correlations that make electrons heavier are left out."], "structure": {"cell": {"a": 2.839, "c": 9.808}, "sites": [["Re", "4f", "1/3", "2/3", 0.6054], ["N", "2c", "1/3", "2/3", 0.25]], "relaxed_in": "r²SCAN", "starting_structure": "a calculated one from the Materials Project"}, "values": {"plasma_frequency_eV": 5.42, "rms_fermi_velocity_1e5_m_per_s": 6.33, "resistivity_times_mean_free_path_1e-16_ohm_m2": 11.0, "lowest_plasma_frequency_eV": 4.84, "highest_plasma_frequency_eV": 5.69, "resistivity_times_mean_free_path_along_best_axis_1e-16_ohm_m2": 10.1, "resistivity_times_mean_free_path_along_worst_axis_1e-16_ohm_m2": 13.1}, "ground_state": {"method": "r²SCAN", "program": "dft", "energy_above_hull_meV_per_atom": 41, "magnetic_order": "none"}, "notes_on_the_results": {"notes": ["The plasma frequency is 5.69 eV in the ab plane and 4.84 along c, with a root mean square of 5.42. On their own k-mesh, these sums have 0.32 states per eV and atom at the Fermi level.", "The resistivity times λ is 10.1 × 10⁻¹⁶ Ω m² in the ab plane and 13.1 along c, with a harmonic mean of 11.0."]}, "run_times": {"this_property": ["r²SCAN single point with band energies, 7 runs (6 atoms, 784 k-points): from 6 s (bands at 90 k-points) to 29 s (bands at 1,600 k-points) on 4 vCPUs, summing to 91 s.", "BoltzTraP2, band interpolation and Boltzmann transport, 4 runs (6 atoms, 7 bands): from 11 s (90 irreducible k-points) to 26 s (1,600 irreducible k-points) on 4 vCPUs (AMD EPYC), summing to 62 s.", "Together these used 10 vCPU-minutes."]}}